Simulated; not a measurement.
{"formula": "Ti2ReOs", "space_group": "Fm-3m", "property": "orbital make-up of the electronic states", "method": {"name": "r²SCAN, with Löwdin's projections of the states", "program": "our DFT code", "known_error": "In our tests on 61 crystals, our DFT code and VASP agreed within 0.05 eV on a centre and 1 point on a share nine times in ten, but another choice of orbitals often changes a share by 10 to 60% of itself, and typically moves a centre by 0.1 eV, or by 0.3 for an early metal's d and 0.7 for a metal's p."}, "notes": ["Our DFT code projects the states on free atoms' orbitals, made orthogonal by Löwdin's method, and our own script averages over energy, so counts and shares are approximate.", "A shell's centre is the mean energy of the middle 80% of its filled states, over all its element's atoms, and its marks are the means around their 10% and 90% points. Its count includes its share of the bonds, so a formally empty shell has one too.", "Energies are from the Fermi level, and states are counted down to −12 eV, or −17 for Ti 3d. A shell may have gaps between its marks, so its centre is a mean and needn't be a level. Weight in a distant band can pull a mark far out, and the centre too.", "Densities of states are of both spins, and are converged to about 5%, except beside narrow peaks and in dips. Those at the Fermi level are averaged over about 0.1 eV, so beside a steep edge they take in its tail.", "The rest of the states lies in shells that aren't named, such as most elements' outer s, or in no orbital, as between the atoms. Most metals' empty p shells aren't projected on, so their neighbours' counts and shares take in part of that weight.", "These states are calculated without spin–orbit coupling, which would split Os 5d and Re 5d."], "values": {"filled_shells": {"Ti 3d": {"electrons_per_atom": 2.9, "centre_eV": -2.12, "lower_mark_eV": -4.3, "upper_mark_eV": -0.6}, "Re 5d": {"electrons_per_atom": 6.1, "centre_eV": -2.1, "lower_mark_eV": -4.2, "upper_mark_eV": -0.7}, "Os 5d": {"electrons_per_atom": 7.0, "centre_eV": -2.69, "lower_mark_eV": -4.2, "upper_mark_eV": -0.9}}, "states_at_the_fermi_level_per_eV_per_atom": 0.68, "mean_states_per_eV_per_atom_in_ranges_from_the_fermi_level": {"−1.5 to 0 eV": 1.18, "−0.3 to 0 eV": 0.62, "0 to 0.3 eV": 0.56, "0 to 1.5 eV": 0.28}, "shares_at_the_fermi_level_percent": {"Re 5d": 34, "Os 5d": 27, "Ti 3d": 23, "the rest": 16}, "states_at_the_fermi_level_per_eV_per_atom_of_its_element": {"Ti 3d": 0.31, "Re 5d": 0.93, "Os 5d": 0.72}}, "structure": {"cell": {"a": 6.182}, "sites": [["Ti", "8c", 0.25, 0.25, 0.25], ["Re", "4a", 0, 0, 0], ["Os", "4b", 0.5, 0.5, 0.5]], "relaxed_in": "r²SCAN", "starting_structure": "a calculated one from the Materials Project"}, "ground_state": {"method": "r²SCAN", "program": "our DFT code", "energy_above_hull_meV_per_atom": 22, "magnetic_order": "none"}, "notes_on_the_results": {"notes": ["Within 1.5 eV of the Fermi level the density of states, per eV and atom and averaged over about 0.1 eV, is highest (1.59) at −0.90 eV. It stays above half of that from −1.88 to −0.43 eV, which reaches beyond those 1.5 eV. Within 1.5 eV of the Fermi level it is lowest (0.11) at +0.65 eV."]}, "run_times": {"this_property": ["Our DFT code, r²SCAN single point with density of states (4 atoms, 10×10×10 k-mesh, 18×18×18 k-mesh for the density of states): 9 s on 4 vCPUs (AMD EPYC)."]}}